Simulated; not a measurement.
{"series": "XPS lines: S on the dangling bonds in a stack of SiO₂ on Si(001)", "what_changes": "the site. The atom with the hole differs too, as each member says", "about": "These values are gathered from the members' own records, and the series may have further members that aren't given here. A pair of members is compared in the methods that have both. The methods disagree on it if two put it in opposite orders, each by more than any stated margin, and it's otherwise too close to tell if one is within that margin. Signs are counted likewise. A percentage is null where the mean size is within the margin. Agreement between methods doesn't show that they're right.", "quantities": [{"quantity": "the change that the defect makes in an atom's O 1s binding energy, in eV, with the defect in charge −1", "methods_and_checks": ["XPS binding energies by ΔSCF in VASP 6.6.1, with plane waves to 420 eV and PAW potentials, in the screened hybrid HSE06, the meta-GGA r²SCAN and the GGA PBEsol, each self-consistent. A binding energy is the total energy with one core electron taken from one atom, less the ground state's, with the atoms held. The valence electrons relax about the hole. The hole is spherical and has no spin, and the other core electrons are frozen, so there are no multiplets, spin–orbit splittings, satellites or widths. The structures were relaxed beforehand in our DFT code's HSE06. The runs have the one k-point (¼, ¼, ¼). The electron leaves the cell, and the hole's periodic images are removed by this study's own solution of Komsa and Pasquarello's model, with the layers' calculated optical permittivities. That leaves a lone hole at its nearest interface, with the thick layer on each side going on for ever, and with any layer of under 8.5 Å between them as it is. No layer has free carriers. The defect has the lowest form that a search found near its site, from starts that were built by rule or proposed by learned potentials. It's named as it was built, and its bonds show what it became. Only a few of the added and near atoms have a hole. Most near ones were picked for a bond to an added atom or for the largest change of their potential in our DFT code, so they aren't typical. Each charge has the spin that a search for lower electronic states found in our DFT code, and keeps it with the hole. Of the charges that stayed at the defect, those given are up to three that HSE06 has lowest as the Fermi level crosses the gap of Si, with the one at its top, and the neutral one of a bare O vacancy. None under −4 was tried, and those over +4 only for some impurities and added protons. The defect's own images are removed by that model too, with static permittivities, and its cell is lined up with the clean stack at the far atoms. Each binding energy is calculated as a difference from the same line in a gas, and put on an absolute scale by the measured O 1s at 539.9 eV in H₂O (as given in Huang, J. Chem. Theory Comput., 20, 7990, 2024). A shift uses no measured value. The valence edge of Si is its bulk's, at the layer's middle in the clean stack, in each functional's own bands, and a crystal's includes spin–orbit coupling. Its distance from this cell's last filled level is our DFT code's, with r²SCAN's for PBEsol. A measurement from the Fermi level is higher by that level's height over the edge. Against measurements, this study's HSE06 values (r²SCAN's at metals) were off on average by 0.32 eV (28.4%) in 55 shifts of atoms at interfaces or defects (with the right sign in 50 of the 51 of 0.3 eV or more), 0.33 eV (12.1%) in 16 shifts between layers (with the right sign in 16 of the 16 of 0.3 eV or more) and 0.42 eV (42% of a typical shift of 1 eV) in 38 lines counted from another element's or from a metal's Fermi level. Our marks are 25% with nine right signs in ten for each of the first two groups, and 0.5 eV for the third. By those, the first misses. Without GeO₂'s values, whose miss led us to change Ge's PAW file, the first group was 0.29 eV (26.6%) off, and the first misses. 49 more measured values have no calculated one. A measured peak's assignment to a bonding is itself often inferred, and some were measured on another shell, as Ga's and Ge's 3d. Of the shifts in the first two groups, O's 12 were 0.50 eV (32.1%) off. As a test of the frozen core, HSE06's shifts between gas molecules were set against all-electron ΔSCF in PySCF: O 1s was, on average over 15 shifts, 0.02 eV (1%) off. Each value is one atom's, in one small model, and atoms of one bonding differ by a few tenths of an eV in a glass. The core is frozen but for the hole."], "members": [{"member": "a dangling bond on Si, backed by three O, with S (built at H139), 2.9 Å into the amorphous SiO₂ from interface 1: O140, 3.3 Å from the defect's centre, with bonds to one H and one Si", "HSE06": -1.69, "r²SCAN": -1.66, "PBEsol": -1.58}, {"member": "a dangling bond on Si, backed by three Si (a model of the Pb1 centre), with S (built at H136), at interface 2: O257, 3.8 Å from the defect's centre, with bonds to two Si", "HSE06": -0.54, "r²SCAN": -0.51, "PBEsol": -0.46}], "agreement": {"margin": 0.1, "all methods": {"on_each_member's_sign": {"agree": 2, "disagree": 0}, "on_each_pair's_order": {"agree": 1, "disagree": 0}}, "r²SCAN against HSE06": {"on_each_member's_sign": {"agree": 2, "disagree": 0}, "on_each_pair's_order": {"agree": 1, "disagree": 0}, "mean_difference": 0.03, "mean_absolute_difference_as_percent_of_the_mean_size": 2.7, "mean_absolute_difference_in_changes_between_members_as_percent_of_their_mean_size": 0.0}, "PBEsol against HSE06": {"on_each_member's_sign": {"agree": 2, "disagree": 0}, "on_each_pair's_order": {"agree": 1, "disagree": 0}, "mean_difference": 0.095, "mean_absolute_difference_as_percent_of_the_mean_size": 8.5, "mean_absolute_difference_in_changes_between_members_as_percent_of_their_mean_size": 2.6}}}, {"quantity": "the added atom's S 2p₃/₂ binding energy from the valence edge of Si, in eV, with the defect in charge −1", "methods_and_checks": ["XPS binding energies by ΔSCF in VASP 6.6.1, with plane waves to 420 eV and PAW potentials, in the screened hybrid HSE06, the meta-GGA r²SCAN and the GGA PBEsol, each self-consistent. A binding energy is the total energy with one core electron taken from one atom, less the ground state's, with the atoms held. The valence electrons relax about the hole. The hole is spherical and has no spin, and the other core electrons are frozen, so there are no multiplets, spin–orbit splittings, satellites or widths. The structures were relaxed beforehand in our DFT code's HSE06. The runs have the one k-point (¼, ¼, ¼). The electron leaves the cell, and the hole's periodic images are removed by this study's own solution of Komsa and Pasquarello's model, with the layers' calculated optical permittivities. That leaves a lone hole at its nearest interface, with the thick layer on each side going on for ever, and with any layer of under 8.5 Å between them as it is. No layer has free carriers. The defect has the lowest form that a search found near its site, from starts that were built by rule or proposed by learned potentials. It's named as it was built, and its bonds show what it became. Only a few of the added and near atoms have a hole. Most near ones were picked for a bond to an added atom or for the largest change of their potential in our DFT code, so they aren't typical. Each charge has the spin that a search for lower electronic states found in our DFT code, and keeps it with the hole. Of the charges that stayed at the defect, those given are up to three that HSE06 has lowest as the Fermi level crosses the gap of Si, with the one at its top, and the neutral one of a bare O vacancy. None under −4 was tried, and those over +4 only for some impurities and added protons. The defect's own images are removed by that model too, with static permittivities, and its cell is lined up with the clean stack at the far atoms. Each binding energy is calculated as a difference from the same line in a gas, and put on an absolute scale by the measured S 2p₃/₂ at 170.2 eV in H₂S (as given in Jolly, Lawrence Berkeley Laboratory report LBL-2565, 1974). A shift uses no measured value. The valence edge of Si is its bulk's, at the layer's middle in the clean stack, in each functional's own bands, and a crystal's includes spin–orbit coupling. Its distance from this cell's last filled level is our DFT code's, with r²SCAN's for PBEsol. A measurement from the Fermi level is higher by that level's height over the edge. Against measurements, this study's HSE06 values (r²SCAN's at metals) were off on average by 0.32 eV (28.4%) in 55 shifts of atoms at interfaces or defects (with the right sign in 50 of the 51 of 0.3 eV or more), 0.33 eV (12.1%) in 16 shifts between layers (with the right sign in 16 of the 16 of 0.3 eV or more) and 0.42 eV (42% of a typical shift of 1 eV) in 38 lines counted from another element's or from a metal's Fermi level. Our marks are 25% with nine right signs in ten for each of the first two groups, and 0.5 eV for the third. By those, the first misses. Without GeO₂'s values, whose miss led us to change Ge's PAW file, the first group was 0.29 eV (26.6%) off, and the first misses. 49 more measured values have no calculated one. A measured peak's assignment to a bonding is itself often inferred, and some were measured on another shell, as Ga's and Ge's 3d. As a test of the frozen core, HSE06's shifts between gas molecules were set against all-electron ΔSCF in PySCF: S 2p was, on average over 2 shifts, 0.52 eV (7%) too large. Each value is one atom's, in one small model, and atoms of one bonding differ by a few tenths of an eV in a glass. The core is frozen but for the hole."], "members": [{"member": "a dangling bond on Si, backed by three O, with S (built at H139), 2.9 Å into the amorphous SiO₂ from interface 1: S259, added, with bonds to one Si", "HSE06": 159.04, "r²SCAN": 159.37, "PBEsol": 159.72}, {"member": "a dangling bond on Si, backed by three Si (a model of the Pb1 centre), with S (built at H136), at interface 2: S259, added, with bonds to one Si", "HSE06": 158.78, "r²SCAN": 159.11, "PBEsol": 159.54}], "agreement": {"margin": 0.1, "all methods": {"on_each_member's_sign": {"agree": 2, "disagree": 0}, "on_each_pair's_order": {"agree": 1, "disagree": 0}}, "r²SCAN against HSE06": {"on_each_member's_sign": {"agree": 2, "disagree": 0}, "on_each_pair's_order": {"agree": 1, "disagree": 0}, "mean_difference": 0.33, "mean_absolute_difference_as_percent_of_the_mean_size": 0.2, "mean_absolute_difference_in_changes_between_members_as_percent_of_their_mean_size": 0.0}, "PBEsol against HSE06": {"on_each_member's_sign": {"agree": 2, "disagree": 0}, "on_each_pair's_order": {"agree": 1, "disagree": 0}, "mean_difference": 0.72, "mean_absolute_difference_as_percent_of_the_mean_size": 0.5, "mean_absolute_difference_in_changes_between_members_as_percent_of_their_mean_size": 30.8}}}, {"quantity": "the change that the defect makes in an atom's Si 2p binding energy, in eV, with the defect in charge −1", "methods_and_checks": ["XPS binding energies by ΔSCF in VASP 6.6.1, with plane waves to 420 eV and PAW potentials, in the screened hybrid HSE06, the meta-GGA r²SCAN and the GGA PBEsol, each self-consistent. A binding energy is the total energy with one core electron taken from one atom, less the ground state's, with the atoms held. The valence electrons relax about the hole. The hole is spherical and has no spin, and the other core electrons are frozen, so there are no multiplets, spin–orbit splittings, satellites or widths. The structures were relaxed beforehand in our DFT code's HSE06. The runs have the one k-point (¼, ¼, ¼). The electron leaves the cell, and the hole's periodic images are removed by this study's own solution of Komsa and Pasquarello's model, with the layers' calculated optical permittivities. That leaves a lone hole at its nearest interface, with the thick layer on each side going on for ever, and with any layer of under 8.5 Å between them as it is. No layer has free carriers. The defect has the lowest form that a search found near its site, from starts that were built by rule or proposed by learned potentials. It's named as it was built, and its bonds show what it became. Only a few of the added and near atoms have a hole. Most near ones were picked for a bond to an added atom or for the largest change of their potential in our DFT code, so they aren't typical. Each charge has the spin that a search for lower electronic states found in our DFT code, and keeps it with the hole. Of the charges that stayed at the defect, those given are up to three that HSE06 has lowest as the Fermi level crosses the gap of Si, with the one at its top, and the neutral one of a bare O vacancy. None under −4 was tried, and those over +4 only for some impurities and added protons. The defect's own images are removed by that model too, with static permittivities, and its cell is lined up with the clean stack at the far atoms. Each binding energy is calculated as a difference from the same line in a gas, and put on an absolute scale by the measured Si 2p at 107.3 eV in SiH₄ (as given in Ozaki, arXiv:1607.05544, 2016). A shift uses no measured value. The valence edge of Si is its bulk's, at the layer's middle in the clean stack, in each functional's own bands, and a crystal's includes spin–orbit coupling. Its distance from this cell's last filled level is our DFT code's, with r²SCAN's for PBEsol. A measurement from the Fermi level is higher by that level's height over the edge. Against measurements, this study's HSE06 values (r²SCAN's at metals) were off on average by 0.32 eV (28.4%) in 55 shifts of atoms at interfaces or defects (with the right sign in 50 of the 51 of 0.3 eV or more), 0.33 eV (12.1%) in 16 shifts between layers (with the right sign in 16 of the 16 of 0.3 eV or more) and 0.42 eV (42% of a typical shift of 1 eV) in 38 lines counted from another element's or from a metal's Fermi level. Our marks are 25% with nine right signs in ten for each of the first two groups, and 0.5 eV for the third. By those, the first misses. Without GeO₂'s values, whose miss led us to change Ge's PAW file, the first group was 0.29 eV (26.6%) off, and the first misses. 49 more measured values have no calculated one. A measured peak's assignment to a bonding is itself often inferred, and some were measured on another shell, as Ga's and Ge's 3d. Of the shifts in the first two groups, Si's 36 were 0.20 eV (10.8%) off. As a test of the frozen core, HSE06's shifts between gas molecules were set against all-electron ΔSCF in PySCF: Si 2p was, on average over 5 shifts, 0.26 eV (12%) too large. Each value is one atom's, in one small model, and atoms of one bonding differ by a few tenths of an eV in a glass. The core is frozen but for the hole."], "members": [{"member": "a dangling bond on Si, backed by three O, with S (built at H139), 2.9 Å into the amorphous SiO₂ from interface 1: Si138, bonded to the added S, with bonds to three O and one S", "HSE06": -1.54, "r²SCAN": -1.51, "PBEsol": -1.46}, {"member": "a dangling bond on Si, backed by three Si (a model of the Pb1 centre), with S (built at H136), at interface 2: Si7, bonded to the added S, with bonds to three Si and one S", "HSE06": -0.69, "r²SCAN": -0.66, "PBEsol": -0.57}], "agreement": {"margin": 0.1, "all methods": {"on_each_member's_sign": {"agree": 2, "disagree": 0}, "on_each_pair's_order": {"agree": 1, "disagree": 0}}, "r²SCAN against HSE06": {"on_each_member's_sign": {"agree": 2, "disagree": 0}, "on_each_pair's_order": {"agree": 1, "disagree": 0}, "mean_difference": 0.03, "mean_absolute_difference_as_percent_of_the_mean_size": 2.7, "mean_absolute_difference_in_changes_between_members_as_percent_of_their_mean_size": 0.0}, "PBEsol against HSE06": {"on_each_member's_sign": {"agree": 2, "disagree": 0}, "on_each_pair's_order": {"agree": 1, "disagree": 0}, "mean_difference": 0.1, "mean_absolute_difference_as_percent_of_the_mean_size": 9.0, "mean_absolute_difference_in_changes_between_members_as_percent_of_their_mean_size": 4.7}}}]}